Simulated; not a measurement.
{"formula": "BaCaLa2", "space_group": "P4mm", "property": "a calculation that gave no result", "of": {"calculation": "the spins' linear response", "settings": {"transition": "Néel", "functional": "r2SCAN"}}, "method": {"name": "the spins' linear response, for the crystal as relaxed in r²SCAN", "program": "dft"}, "notes": ["The remaining notes are on the crystal's structure and ground state.", "r²SCAN can give a metal moments that are too large, or that the real one lacks, and can choose the wrong order."], "caution": "The crystal's structure or ground state is in some doubt; see the notes after the results.", "structure": {"cell": {"a": 3.918, "c": 11.7}, "sites": [["Ba", "1a", 0, 0, 0], ["Ca", "1b", 0.5, 0.5, 0.2863], ["La", "1a", 0, 0, 0.5254], ["La", "1b", 0.5, 0.5, 0.7306]], "relaxed_in": "r²SCAN", "starting_structure": "a calculated one from the Alexandria database"}, "ground_state": {"method": "r²SCAN", "program": "dft", "energy_above_hull_meV_per_atom": 59, "magnetic_order": "antiferromagnetic", "kind_of_order_is_decided_in_this_method": false}, "notes_on_the_results": {"notes": ["The calculation in r²SCAN gave no ordering temperature. The response couldn't be completed, as happens where a moment dies on the finer mesh or the state is unstable, so there are no values.", "The remaining notes are on the crystal's structure and ground state.", "The magnetic order is undecided, since the lowest states are too close to rank with confidence."]}, "run_times": {"this_calculation": ["r²SCAN single point (8 atoms, 50 k-points, spin-polarised, light settings): 32 s on 4 vCPUs (Intel Xeon).", "r²SCAN single point with exchange couplings, stopped by an error (8 atoms, 507 k-points, spin-polarised): 2.1 min on 16 vCPUs (AMD EPYC).", "Together these used 37 vCPU-minutes."]}}